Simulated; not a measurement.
{"formula": "C18H12O6Si", "space_group": "P-1", "property": "Bader charges", "method": {"name": "r²SCAN+rVV10, with Bader's analysis of the density", "program": "our DFT code", "known_error": "In our tests on over 100 crystals, our DFT code's and VASP's mean charges of an element differed by 0.01 e in the median, and by about 0.3 e at most, in perchlorates, where our DFT code's match a calculation with all the electrons."}, "notes": ["Sites are numbered by element in the order of the structure's list, and are given only where an element's atoms differ by 0.05 e or more.", "A Bader charge is not an oxidation state: in a salt it's usually smaller, and in an alloy it also counts how the atoms share the space.", "Our own script averages the atoms' charges, and gives any maximum of the density on a bond between two like atoms of a non-metal or metalloid to those atoms.", "The remaining notes are on the crystal's structure and ground state.", "In a crystal of molecules, the gap in r²SCAN+rVV10 was typically 35 to 45% narrower than by G₀W₀ in our tests."], "caution": "The crystal's structure or ground state is in some doubt; see the notes after the results.", "structure": {"cell": {"a": 8.806, "b": 9.379, "c": 10.063, "alpha": 93.72, "beta": 108.62, "gamma": 104.02}, "sites": [["H", "2i", 0.0044, 0.127, 0.3071], ["H", "2i", 0.0407, 0.8967, 0.9418], ["H", "2i", 0.0265, 0.1811, 0.9242], ["H", "2i", 0.0641, 0.7195, 0.9814], ["H", "2i", 0.2472, 0.5631, 0.1205], ["H", "2i", 0.3282, 0.4722, 0.0122], ["H", "2i", 0.2697, 0.0401, 0.3109], ["H", "2i", 0.3215, 0.6157, 0.6212], ["H", "2i", 0.2884, 0.8412, 0.9103], ["H", "2i", 0.376, 0.5514, 0.404], ["H", "2i", 0.449, 0.5373, 0.194], ["H", "2i", 0.5132, 0.3101, 0.0652], ["Si", "2i", 0.2251, 0.3041, 0.1625], ["C", "2i", 0.0169, 0.207, 0.0279], ["C", "2i", 0.0481, 0.2706, 0.498], ["C", "2i", 0.0677, 0.8124, 0.4385], ["C", "2i", 0.0756, 0.2329, 0.3743], ["C", "2i", 0.0676, 0.4121, 0.7022], ["C", "2i", 0.1337, 0.4062, 0.5856], ["C", "2i", 0.1953, 0.3359, 0.3384], ["C", "2i", 0.2545, 0.5089, 0.5545], ["C", "2i", 0.284, 0.4706, 0.4307], ["C", "2i", 0.3227, 0.4864, 0.1189], ["C", "2i", 0.3092, 0.0963, 0.7583], ["C", "2i", 0.3741, 0.1853, 0.1819], ["C", "2i", 0.3622, 0.0667, 0.2597], ["C", "2i", 0.3852, 0.8672, 0.8638], ["C", "2i", 0.4022, 0.9848, 0.7886], ["C", "2i", 0.4754, -0.0157, 0.2731], ["C", "2i", 0.5012, 0.2165, 0.1228], ["C", "2i", 0.5021, 0.1404, 0.6489], ["O", "2i", 0.0555, 0.7212, 0.3185], ["O", "2i", 0.1016, 0.507, 0.8009], ["O", "2i", 0.1603, 0.9358, 0.4739], ["O", "2i", 0.1963, 0.1155, 0.7929], ["O", "2i", 0.377, 0.1905, 0.6788], ["O", "2i", 0.4333, 0.8026, 0.4295]], "relaxed_in": "r²SCAN+rVV10", "starting_structure": "a measured one from the Crystallography Open Database"}, "values": {"mean_charges_e": {"H": 0.07, "Si": 2.92, "C": 0.18, "O": -1.17}, "charges_of_unlike_sites_e": {"H1": 0.09, "H2": 0.03, "H3": 0.07, "H4": 0.04, "H5": 0.04, "H6": 0.04, "H7": 0.12, "H8": 0.09, "H9": 0.09, "H10": 0.1, "H11": 0.03, "H12": 0.06, "C1": -0.82, "C2": -0.02, "C3": 1.58, "C4": 0.0, "C5": 1.58, "C6": -0.03, "C7": -0.63, "C8": -0.01, "C9": -0.03, "C10": -0.81, "C11": 1.59, "C12": -0.63, "C13": 0.01, "C14": 0.0, "C15": -0.03, "C16": -0.02, "C17": -0.03, "C18": 1.57, "O1": -1.1, "O2": -1.2, "O3": -1.2, "O4": -1.21, "O5": -1.11, "O6": -1.19}, "mean_basin_volumes_Å3": {"H": 6.8, "Si": 4.6, "C": 10.2, "O": 17.1}}, "ground_state": {"method": "r²SCAN+rVV10", "program": "our DFT code", "energy_above_hull_meV_per_atom": 324, "magnetic_order": "none"}, "notes_on_the_results": {"notes": ["The remaining notes are on the crystal's structure and ground state.", "The crystal's relaxation moved far from the starting structure.", "Its volume ends 8% smaller than in the measured structure from which it began. The calculation leaves out thermal and zero-point expansion."]}, "run_times": {"this_property": ["Our DFT code, r²SCAN+rVV10 single point with Bader charges (74 atoms, 60 k-points): 47 s on 16 vCPUs (AMD EPYC)."]}}